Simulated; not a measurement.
{"formula": "C6H7ClN2O2", "space_group": "P-1", "property": "spin–orbit splittings at the band edges", "method": {"name": "r²SCAN with spin–orbit coupling", "program": "dft", "known_error": "In our tests on 11 semiconductors with no atom heavier than tellurium, r²SCAN's split-off energies were typically 5% under the measured ones (in Carrier and Wei, arXiv:cond-mat/0403409), while its gaps are usually too narrow, and its spin splittings have had only one test against measurement (Sakano et al., arXiv:1205.3005)."}, "notes": ["The bands, and so the gap, were made self-consistent with spin–orbit coupling, with no atom moved.", "The crystal has an inversion, which with time reversal keeps every level twofold, so no band's spins are split.", "Coordinates of k are in the reciprocal axes of the conventional cell.", "The remaining notes are on the crystal's structure and ground state.", "In a crystal of molecules, the gap in r²SCAN+rVV10 was typically 35 to 45% narrower than by G₀W₀ in our tests."], "structure": {"cell": {"a": 6.831, "b": 6.682, "c": 8.981, "alpha": 102.81, "beta": 90.67, "gamma": 112.65}, "sites": [["C", "2i", 0.0013, 0.2651, 0.3188], ["C", "2i", 0.0549, 0.73, 0.8264], ["C", "2i", 0.0848, 0.2639, 0.0595], ["C", "2i", 0.1975, 0.2535, 0.3556], ["C", "2i", 0.2593, 0.2478, 0.5116], ["C", "2i", 0.328, 0.2453, 0.2414], ["H", "2i", 0.1036, 0.735, 0.1152], ["H", "2i", 0.1045, 0.7313, 0.5924], ["H", "2i", 0.1397, 0.2615, 0.8328], ["H", "2i", 0.2044, 0.7229, 0.859], ["H", "2i", 0.3721, 0.2403, 0.0149], ["H", "2i", 0.4783, 0.2313, 0.2586], ["H", "2i", 0.4733, 0.2157, 0.6316], ["O", "2i", 0.1523, 0.2666, 0.6178], ["O", "2i", 0.4408, 0.2212, 0.5241], ["N", "2i", 0.0424, 0.2699, 0.9167], ["N", "2i", 0.2702, 0.2491, 0.0993], ["Cl", "2i", 0.4447, 0.7967, 0.1557]], "relaxed_in": "r²SCAN+rVV10", "starting_structure": "a measured one from the Crystallography Open Database"}, "values": {"r²SCAN_gap_without_the_coupling_eV": 3.23, "r²SCAN_gap_with_the_coupling_eV": 3.23, "valence_top_at": "near k = (−0.38, 0.42, 0.29)", "conduction_bottom_at": "zone-boundary point k = (0.5, 0, −0.5)", "valence_spin_splitting_meV": 0, "valence_spin_splitting_coefficient_α_eV_Å": 0, "conduction_spin_splitting_meV": 0, "conduction_spin_splitting_coefficient_α_eV_Å": 0}, "ground_state": {"method": "r²SCAN+rVV10", "program": "dft", "energy_above_hull_meV_per_atom": 160, "magnetic_order": "none"}, "notes_on_the_results": {"notes": ["Without the coupling, neither edge is a threefold level that lies clear of the other bands, so no split-off energy is given."]}, "run_times": {"this_property": ["r²SCAN single point, 2 runs (36 atoms): 5 s (24 k-points) and 11 s (120 k-points) on 16 vCPUs (AMD EPYC).", "r²SCAN single point with band energies, 3 runs (36 atoms, 24 k-points): from 6 s (bands at 15 k-points) to 12 s (bands at 106 k-points) on 16 vCPUs (AMD EPYC), summing to 26 s.", "r²SCAN+SOC single point with band energies (36 atoms, 24 k-points, with a search for the band edges over many further k-points): 11 s on 16 vCPUs (AMD EPYC).", "Together these used 14 vCPU-minutes."]}}